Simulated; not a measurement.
{"formula": "Cd4OS3", "space_group": "Pmn2_1", "property": "quasiparticle band gap", "method": {"name": "G₀W₀ from r²SCAN with the DFT code's correction for the incomplete basis, without phonons or spin–orbit coupling, but for the values that name the coupling", "program": "The DFT code, with the basis correction from", "known_error": "In our tests on 12 compounds of Cd, G₀W₀ from r²SCAN with the basis correction and the self-energy's diagonal alone missed 12 measured band gaps by 0.1 eV on average (by 4% in the median) and by 0.3 at worst, and was too wide in 5 and too narrow in 7. Spin–orbit coupling was included in those tests. No compound in those tests contains O, or has a measured gap over 2.58 eV, so the error may be larger here."}, "notes": ["For the gap with spin–orbit coupling, each band edge is moved as the coupling moves it in r²SCAN.", "Excitons absorb light below this gap: by some tens of meV in a covalent semiconductor, by up to several tenths of an eV in an oxide, and by 1 to 4 eV where molecular ions or separate groups, such as NO₂⁻ or VO₄³⁻, hold them."], "structure": {"cell": {"a": 8.03, "b": 6.96, "c": 6.507}, "sites": [["Cd", "2a", 0, 0.1262, 0], ["Cd", "2a", 0, 0.8214, 0.4485], ["Cd", "4b", 0.2285, 0.6793, 0.0023], ["O", "2a", 0, 0.8263, 0.1096], ["S", "2a", 0, 0.1543, 0.6091], ["S", "4b", 0.2465, 0.3294, 0.1117]], "relaxed_in": "r²SCAN", "starting_structure": "a calculated one from the Alexandria database"}, "values": {"band_gap_eV": 2.05, "gap_type": "direct", "valence_top_at": "Γ", "conduction_bottom_at": "Γ", "least_direct_gap_eV": 2.05, "numerical_error_eV": 0.26, "quasiparticle_weight_at_valence_top": 0.75, "quasiparticle_weight_at_conduction_bottom": 0.8, "gap_between_the_same_states_in_r²SCAN_eV": 1.14, "gap_between_the_same_states_with_bare_exchange_eV": 7.6, "band_gap_with_spin_orbit_eV": 2.05, "least_direct_gap_with_spin_orbit_eV": 2.05}, "ground_state": {"method": "r²SCAN", "program": "dft", "energy_above_hull_meV_per_atom": 37, "band_gap_eV": 1.14, "magnetic_order": "none"}, "notes_on_the_results": {"notes": ["On 32 k-points, with the screening and the empty bands cut off at 100 eV, G₀W₀'s gap is an unconverged 1.64 eV between the final edge states. Extrapolating the mesh, from 16 and 32 points, changes that by +0.06 eV. The DFT code's own correction for the incomplete basis, taken from two further runs on that finer mesh, one without it and one with it and with the program's own choice of bands and screening cutoff, changes it by +0.34 eV. The numerical error is about ±0.26 eV, mostly from the basis. The basis's share of that error isn't measured for this crystal, but is taken as 40% of the correction, and at least 0.25 eV.", "The compact d levels of Cd converge very slowly with the basis in GW, so where they form a band edge, the gap rests on the DFT code's correction for that basis, and may be off by a few tenths of an eV. Its accuracy isn't established for Cd, where the error may be larger.", "Spin–orbit coupling changes r²SCAN's gap by under 0.02 eV.", "As is usual, this G₀W₀ takes only the self-energy's diagonal, and linearises the quasiparticle equation. The weights Z are from the runs without the basis correction.", "The DFT code gives the quasiparticle levels and their correction for the basis, and our own scripts extrapolate them in k-points and interpolate them onto a denser mesh of k-points."]}, "run_times": {"this_property": ["G₀W₀@r²SCAN quasiparticle energies with their ground state, 2 runs (16 atoms, 930 bands, 100 eV screening cutoff): 39 s (16 k-points) and 3.9 min (32 k-points) on 16 vCPUs (AMD EPYC).", "r²SCAN single point with band energies (16 atoms, 36 k-points, bands at 7 k-points): 38 s on 4 vCPUs (Intel Xeon Platinum 8259CL).", "G₀W₀@r²SCAN quasiparticle energies without the basis correction, with their ground state (16 atoms, 32 k-points, 930 bands, 100 eV screening cutoff): 4.4 min on 4 vCPUs (Intel Xeon).", "G₀W₀@r²SCAN quasiparticle energies with the basis correction, with their ground state (16 atoms, 32 k-points, 570 bands, 100 eV screening cutoff): 4.5 min on 4 vCPUs (Intel Xeon).", "r²SCAN+SOC single point with band energies (16 atoms, 36 k-points, with a search for the band edges over many further k-points): 22 s on 16 vCPUs (AMD EPYC).", "Together these used 2.0 vCPU-hours."]}}